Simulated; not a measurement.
{"formula": "SrRhSi3", "space_group": "I4mm", "property": "plasma frequency and Fermi velocity", "method": {"name": "r²SCAN", "program": "The DFT code and BoltzTraP2 26.3.1", "known_error": "In our tests on 28 metals, its plasma frequencies missed the measured ones by 13% in the median and were mostly too high, most of all in the magnets Fe and FeSn, at 1.7 and 2.6 times the measured."}, "notes": ["BoltzTraP2 interpolated the bands from 210 irreducible k-points. The sums over the Fermi surface are at 300 K, without spin–orbit coupling. The plasma frequency is Drude's, unscreened. All electrons are taken to have one mean free path λ, which isn't calculated. Correlations that make electrons heavier are left out."], "values": {"plasma_frequency_eV": 4.27, "rms_fermi_velocity_1e5_m_per_s": 6.0, "resistivity_times_mean_free_path_1e-16_ohm_m2": 17.5, "lowest_plasma_frequency_eV": 4.08, "highest_plasma_frequency_eV": 4.62, "resistivity_times_mean_free_path_along_best_axis_1e-16_ohm_m2": 15.1, "resistivity_times_mean_free_path_along_worst_axis_1e-16_ohm_m2": 19.0}, "structure": {"cell": {"a": 4.26, "c": 9.977}, "sites": [["Sr", "2a", 0, 0, 0], ["Rh", "2a", 0, 0, 0.3525], ["Si", "2a", 0, 0, 0.5964], ["Si", "4b", 0, 0.5, 0.2446]], "relaxed_in": "r²SCAN", "starting_structure": "a calculated one, made by putting other elements into a structure from the Materials Project or the Crystallography Open Database and relaxing it with the learned potential PET-OMat"}, "ground_state": {"method": "r²SCAN", "program": "dft", "energy_above_hull_meV_per_atom": 0, "magnetic_order": "none"}, "notes_on_the_results": {"notes": ["The plasma frequency is 4.08 eV in the ab plane and 4.62 along c, with a root mean square of 4.27. On their own k-mesh, these sums have 0.35 states per eV and atom at the Fermi level.", "The resistivity times λ is 19.0 × 10⁻¹⁶ Ω m² in the ab plane and 15.1 along c, with a harmonic mean of 17.5."]}, "run_times": {"this_property": ["r²SCAN single point with band energies, 3 runs (5 atoms, 512 k-points): from 10 s (bands at 89 k-points) to 24 s (bands at 320 k-points) on 4 vCPUs (AMD EPYC), summing to 50 s.", "BoltzTraP2, band interpolation and Boltzmann transport, 2 runs (5 atoms, 4 bands): 10 s (89 irreducible k-points) and 10 s (210 irreducible k-points) on 4 vCPUs (AMD EPYC).", "Together these used 4.7 vCPU-minutes."]}}